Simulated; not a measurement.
{"formula": "YRu2RhC", "space_group": "P4/mmm", "property": "optical response and colour of a metal", "method": {"name": "r²SCAN", "program": "dft", "known_error": "In our tests on 21 metals, its reflectance near 633 nm missed the measured one by 4 percentage points in the median, but by 19 to 28 in copper, TiN and AuAl₂, and in an earlier test by 38 in VN."}, "notes": ["The spectrum is that of independent particles, without local fields or spin–orbit coupling. The free electrons' damping isn't calculated, but taken as 0.1 eV. The transitions between bands are smeared by 0.1 eV, and their lifetimes, which would smooth peaks and dips, are left out.", "A reflectance is a flat surface's at normal incidence, and the colour is that of its mirror reflection in daylight. They and ε are means over polarisations. The film is free-standing and has that mean ε, and the sunlight is AM1.5G. The sphere is far smaller than the wavelength, and a value for a range is a mean over photon energy. The dip is the lowest clear local minimum from 390 to 750 nm, and its place is only rough.", "The lowest plasmon is taken as the first energy at which ε₁ rises through zero with an ε₂ under 2, or under 5 if that zero is sharp. The strongest peak of energy loss can lie far higher. Over 8 eV ε₁ often grazes zero, so the plasmon can be many eV wide, and another zero could have counted. Its energy hasn't been tested against measurement."], "values": {"unscreened_plasma_energy_of_free_electrons_eV": 4.48, "least_unscreened_plasma_energy_over_polarisations_eV": 3.97, "polarisation_of_plasmon_and_onset": "across c", "lowest_plasmon_eV": 8.01, "interband_onset_eV": null, "reflectance_percent": {"450 nm": 50, "550 nm": 51, "633 nm": 48, "650 nm": 47}, "permittivity_at_633_nm": {"ε1": 11, "ε2": 19}, "dip_in_reflectance": {"wavelength_nm": 670, "reflectance_percent": 46}, "interband_ε2": {"0.5 eV": 18, "0.75 eV": 22, "1 eV": 24, "1.25 eV": 21, "1.5 eV": 19, "2 eV": 20, "3 eV": 19, "5 eV": 12}, "colour_CIELAB": {"L*": 76, "a*": -2, "b*": 0, "C*": 2}, "sunlight_absorbed_by_an_opaque_piece_percent": 48, "daylight_through_a_10_nm_film_percent": 21, "width_of_hyperbolic_range_eV": 0.0, "absorption_of_a_small_sphere_in_water_um2_per_um3": {"400 to 700 nm": 11, "700 to 1350 nm": 5.6}, "mean_interband_ε2_from_800_to_2500_nm": 22}, "structure": {"cell": {"a": 4.145, "c": 4.126}, "sites": [["Y", "1a", 0, 0, 0], ["Ru", "2e", 0, 0.5, 0.5], ["Rh", "1c", 0.5, 0.5, 0], ["C", "1d", 0.5, 0.5, 0.5]], "relaxed_in": "r²SCAN", "starting_structure": "a calculated one from the Alexandria database"}, "ground_state": {"method": "r²SCAN", "program": "dft", "energy_above_hull_meV_per_atom": 40, "magnetic_order": "none"}, "notes_on_the_results": {"notes": ["The free electrons' plasma energy is 4.48 eV (4.7 across c and 4.0 along c). The plasmon is given for light polarised across c, where the crystal conducts best. That polarisation's ε₁ first rises through zero at 0.98 eV, but with an ε₂ of 20 that is too damped to count as a plasmon. The lowest zero that is sharp, or has little loss, is the plasmon at 8.01 eV.", "Up to 8 eV, the mean ε₂ of the transitions between bands has local peaks of 28 at 0.9 eV and 21 at 2.2 eV. For light polarised across c, the ε₂ of the transitions between bands is already over 1 at 0.3 eV, the lowest energy that is looked at, so no onset is given. A clear window, in which it stays under 1 just above the plasmon, is looked for only where the plasmon lies under 5 eV.", "At 633 nm, depending on the polarisation, it reflects 45% across c and 53% along c, a contrast of 8 points.", "The absorption of a small sphere of it in water has no strong, clear peak between 0.5 and 5 eV, but rises to 45 μm² per μm³ by 5 eV. The sphere's plasmon needs ε₁ near −3.5 and a small ε₂.", "From 0.54 eV to 0.97 eV, ε₁ is negative for one polarisation and positive for another, and that is the widest of several such stretches. But to count as hyperbolic it has to be larger in size than ε₂ in both, and no such range is 0.05 eV wide. Within that stretch it comes nearest at 0.72 eV, where ε is −15 + 21i across c and 21 + 34i along c."]}, "run_times": {"this_property": ["r²SCAN single point with independent-particle optics (5 atoms, 864 k-points, 76 bands, k·p interpolation between the k-points): 43 s on 4 vCPUs (AMD EPYC)."]}}